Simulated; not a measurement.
{"formula": "GdCl3", "space_group": "Cmcm", "property": "relaxed structure and formation energy", "method": {"name": "r²SCAN+rVV10", "program": "dft", "known_error": "On layered crystals in our tests, it missed measured formation enthalpies by 0.08 eV per atom and volumes by 1.9% on average. Its competing phases and elements may have used any of our builds. Put on one zero, their energies agreed within 0.13 meV per atom in nine of ten, but about one magnetic run in fifty ended in another state."}, "notes": ["The hull is built from a list of measured and predicted phases of these elements, in the same method. Most of those were relaxed by a learned potential and then loosely by DFT, which in a few left the potential's cell as it was.", "A label such as Cl1 counts that element's sites, in the structure's order.", "The formation energy is relative to ferromagnetic hcp Gd and Cl₂ molecules.", "The gap of a halide in r²SCAN+rVV10 is typically 25 to 35% too narrow, by our tests.", "r²SCAN+rVV10 can choose the wrong magnetic order, or give one to a crystal that really has none."], "caution": "Some of these results are doubtful; see the notes after them.", "structure": {"cell": {"a": 3.865, "b": 11.682, "c": 8.512}, "sites": [["Gd", "4c", 0, 0.2434, 0.25], ["Cl", "4c", 0, 0.5829, 0.25], ["Cl", "8f", 0, 0.1465, 0.5655]], "relaxed_in": "r²SCAN+rVV10", "before_relaxation": {"source": "a calculated one from the Open Quantum Materials Database", "space_group": "Cmcm", "cell": {"a": 3.84, "b": 12.922, "c": 8.558}, "sites": [["Gd", "4c", 0, 0.2415, 0.25], ["Cl", "4c", 0, 0.5968, 0.25], ["Cl", "8f", 0, 0.1554, 0.5677]]}}, "values": {"formation_energy_eV_per_atom": -2.686, "energy_above_hull_meV_per_atom": 0, "cohesive_energy_eV_per_atom": 4.74, "band_gap_eV": 3.39, "gap_is_direct": false, "least_direct_gap_eV": 3.45, "density_g_per_cm3": 4.56, "volume_Å3_per_atom": 24.02, "magnetic_order": "ferromagnetic", "kind_of_order_is_decided_in_this_method": false, "net_moment_μB_per_formula_unit": 7.0, "dimensions_of_bonding": 2, "is_polar": false, "nearest_neighbours_Å": {"Gd–Cl": 2.69}, "neighbours": {"Gd": "8 Cl (2 at 2.69, 4 at 2.80 and 2 at 2.91 Å)", "Cl1": "2 Gd at 2.69 Å (92° apart)", "Cl2": "3 Gd (2 at 2.80 and 1 at 2.91 Å)"}, "shortest_distances_of_other_pairs_Å": {"Gd–Gd": 3.87}, "lowest_mixture_of_other_formulas": [{"formula": "GdCl2", "space_group": "R3m", "share_of_atoms": 0.75, "formation_energy_eV_per_atom": -2.429, "structure_is_from": "Alexandria"}, {"formula": "Cl2", "space_group": "Cmce", "share_of_atoms": 0.25, "formation_energy_eV_per_atom": -0.207, "structure_is_from": "the Materials Project"}], "energy_above_that_mixture_meV_per_atom": -813}, "measured": ["Measured: density 4.515 g/cm³ (orthorhombic, 298 K, X-ray density).", "Measured on GdCl3 (α): formation enthalpy -245.5 kcal/mol (298 K).", "Measured on GdCl3 (P63/m): formation enthalpy -245.5 kcal/mol (298 K).", "Measured on GdCl3 (P63/m): saturation moment per atom 1.75 μB.", "Measured on GdCl3 (P63/m): volume 24.09 Å³/atom (diffraction)."], "notes_on_the_results": {"notes": ["DFT reaches this structure both by itself and after a learned potential has taken the relaxation's first steps. No distortion of lower symmetry was looked for, except any that an order of spins or orbitals brings, so the crystal may be unstable against one.", "Another state ties with parallel spins, which are shown by convention.", "The lowest orders that were compared lie within 1 meV per magnetic atom of each other, so in this method the crystal would order only below about 10 K, if at all, unless other pairs of spins couple more strongly.", "Through its 8 Cl, Gd shares faces with 2 Gd, and edges with 4 Gd.", "The strongest bonds, judged by their lengths, form layers, and the shortest contact between those is Cl–Cl at 3.60 Å.", "Another structure of this formula, a measured one (COD 2310334) in space group P6_3/m, lies 5 meV per atom below the crystal, which counts as a tie, and has nearly the same volume.", "The magnetic order is undecided, since the lowest states are too close to rank with confidence.", "The band gap is indirect, from Γ to the zone-boundary point k = (0.5, 0.5, 0.5). Both edges of the gap belong to the minority spin. The least direct gap within one spin lies at Γ. Here k is in the reciprocal axes of the conventional cell."]}, "run_times": {"relaxation_and_ground_state": ["The learned potential PET-OMat, first guess at the structure, which DFT may not use (8 atoms): 7 s on 4 vCPUs (AMD EPYC).", "r²SCAN+rVV10 single point, 15 runs (spin-polarised): from 9 s (8 atoms, 48 k-points, light settings) to 26 s (16 atoms, 24 k-points, light settings) on 4 vCPUs (Intel Xeon), summing to 4.2 min.", "r²SCAN+rVV10 single point, 6 runs (spin-polarised, light settings): from 4 s (16 atoms, 72 k-points) to 22 s (32 atoms, 32 k-points) on 16 vCPUs, summing to 69 s.", "r²SCAN+rVV10 relaxation, 6 runs (spin-polarised): from 3 s (8 atoms, 48 k-points, 2 steps) to 38 s (16 atoms, 120 k-points, 2 steps) on 16 vCPUs, summing to 82 s.", "r²SCAN+rVV10 relaxation (8 atoms, 45 k-points, spin-polarised, 2 steps): 20 s on 4 vCPUs (Intel Xeon).", "r²SCAN+rVV10 single point with band energies, 2 runs (8 atoms, 240 k-points, spin-polarised): 4 s (bands at 15 k-points) and 14 s (bands at 83 k-points) on 16 vCPUs.", "Together these used 64 vCPU-minutes."]}}